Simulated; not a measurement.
{"formula": "KC4N3", "space_group": "P-1", "property": "refractive index and optical absorption", "method": {"name": "r²SCAN by independent particles, moved to HSE06's gap, without excitons, local fields, phonons or spin–orbit coupling", "program": "dft", "known_error": "In our tests on 54 crystals with direct gaps over 1.2 eV, it missed the refractive index measured below the gap by 3% on average, while Abbe numbers were about a quarter too high, and absorption near the edge was often only half the measured."}, "notes": ["Local fields, which are strong in a molecule or a molecular ion, would lower the index most along its bonds, and can halve the birefringence.", "Coordinates of k are in the reciprocal axes of the conventional cell.", "The remaining notes are on the crystal's structure and ground state.", "The gap in r²SCAN is typically 20 to 30% too narrow, by our tests."], "structure": {"cell": {"a": 3.851, "b": 8.705, "c": 8.831, "alpha": 75.38, "beta": 87.81, "gamma": 90.58}, "sites": [["K", "2i", 0.2149, 0.3269, 0.1996], ["C", "2i", 0.342, 0.0324, 0.8003], ["C", "2i", 0.3347, 0.3114, 0.8032], ["C", "2i", 0.4218, 0.1921, 0.7295], ["C", "2i", 0.4249, 0.7661, 0.4218], ["N", "2i", 0.2786, 0.8985, 0.8546], ["N", "2i", 0.2639, 0.4139, 0.8611], ["N", "2i", 0.2972, 0.7316, 0.5476]], "relaxed_in": "r²SCAN", "starting_structure": "a calculated one from the Materials Project"}, "values": {"refractive_index_at_long_wavelengths": 1.63, "electronic_permittivity": 2.67, "refractive_index_at_589_nm": 1.66, "refractive_index_at_589_nm_by_polarisation": {"at 24° from a": 1.4, "at 37° from c": 1.77, "at 12° from b": 1.8}, "birefringence_at_long_wavelengths": 0.362, "birefringence_at_589_nm": 0.395, "abbe_number": 29, "onset_of_direct_absorption_at_1_per_μm_eV": 5.16, "onset_above_band_gap_eV": 0.05, "onset_of_direct_absorption_at_10_per_μm_eV": 6.07, "direct_absorption_at_589_nm_per_μm": 0, "efficiency_of_an_ideal_solar_cell_0.5_μm_thick_by_direct_absorption_percent": 0.0}, "ground_state": {"method": "r²SCAN", "program": "dft", "energy_above_hull_meV_per_atom": 278, "magnetic_order": "none"}, "notes_on_the_results": {"notes": ["Every transition is moved up by 0.94 eV, which makes the least direct gap 5.11 eV, as in HSE06. That is also its band gap.", "The transition across r²SCAN's least direct gap, at a point near k = (0, 0.08, −0.42), is weak: its Kane energy 2|p|²/m is 0.03 eV, as a mean over polarisations. The first transition at that point whose mean Kane energy is 1 eV or more lies 0.89 eV higher.", "Some polarisation reaches 1 per μm at 5.13 eV, and at 5.22 eV all of them do, a spread of 0.09 eV. The first polarisation lies at 30° from a and the last at 20° from a, 23° apart.", "Up to 12 eV, the mean ε₂, smoothed by 0.1 eV, has 5 peaks, of which the lowest in energy and the most prominent are 0.32 at 5.4 eV, 8.8 at 6.5 eV, 6.1 at 8.5 eV and 3.2 at 9.6 eV.", "The onsets share the error of HSE06's gap. In our tests on crystals other than halides to which it gave 4 to 6 eV, HSE06 missed 14 measured band gaps by 0.4 eV on average, nearly always too narrow, and 28 edges of absorption by as much, either way."]}, "run_times": {"this_property": ["HSE06 single point with band energies (16 atoms, 20 k-points, bands at 9 k-points): 14 s on 16 vCPUs (AMD EPYC).", "r²SCAN single point with independent-particle optics (16 atoms, 72 k-points, 97 bands, k·p interpolation between the k-points): 18 s on 16 vCPUs (AMD EPYC).", "r²SCAN single point with independent-particle optics (16 atoms, 72 k-points, 1 k-point for the optics, 32 empty bands): 9 s on 16 vCPUs (AMD EPYC).", "Together these used 11 vCPU-minutes."]}}